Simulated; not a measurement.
{"film": "amorphous In–Ga–Zn oxide (In:Ga:Zn = 2:2:1)", "defect": "one added H", "method": "Plane-wave PAW DFT in VASP 6.6.1, with the potentials In_d, Ga_d_GW, Zn, O and H, at 450 eV, in a periodic amorphous cell of about 72 metal atoms, made self-consistent at the one k-point (¼, ¼, ¼). Each run begins with a rough one in PBEsol, which in a charged cell gives a BRMIX warning, as it starts from neutral atoms. Every run is a single point at a structure that r²SCAN relaxed in our DFT code, in a cell that a learned potential had quenched. A defect's structure is a minimum from a search about one site. It needn't be the lowest there, nor its charge the stable one. The cell has one defect for about 100 O, and a uniform background cancels any charge. Its O are matched to the perfect film's by the least movement, which also names any vacant site, and a distance from the defect is from the nearest of that site and its H. The O K edge is the absorption of X-rays by one O's 1s electron, in the dipole approximation, as the mean of three polarisations. The cell is made self-consistent, without spin, with a whole 1s electron or half of one taken from that O and from the cell, in the meta-GGA r²SCAN or LAK. With that density held, the empty levels are found at four special k-points. A line's energy is its level, plus the cost in total energy of the whole hole in the same functional, plus one constant for each method, which puts crystalline ZnO's highest peak at 537.6 eV, the median of seven published spectra, which span 1.1 eV. Lines are Gaussians, 1 eV wide at half height, and there are no vibrations or excitations of a second electron. Everything is for 528 to 548 eV. The edge is where the cross-section first reaches 0.25 Mb, the mean energy is weighted by it, and a peak is a maximum that stands out by 3% of the highest. An initial-state shift is the depth of r²SCAN's 1s level with no hole, less the mean in the perfect cell. For that, the levels of the half of the atoms that lie furthest from the defect are aligned with the perfect cell's. The O is the hydroxyl's, or at a vacancy the one within 4 Å whose level the vacancy changes most, up or down. It's compared with the O at the same site of the perfect film. A film's spectrum would be the mean over all its O. The initial-state shifts aren't corrected for the charged defect's periodic images or background. In, Ga and Zn count as bonded to O within 2.65, 2.35 and 2.5 Å, and to H within 2.45, 2.2 and 2.25, and H to O within 1.3.", "film's_making": "The film is modelled by 8 cubic, periodic and stoichiometric cells of 168 atoms, with no surface and no hydrogen of their own. A learned potential cooled each from a melt, at 10 K/ps from 1,900 to 700 K, at no pressure. r²SCAN relaxed the cells to zero pressure, though a cube keeps a shear stress of about 1 GPa, and aged them: it put a vacancy (neutral, and +2) or a proton at each O, or a hydride beside each metal atom, relaxed, undid that and relaxed again, and kept any form that was over 0.04 eV lower with no O–O or metal–metal bond. A wider search can still find lower ones. A sputtered or ALD film isn't made so, and its structure may differ.", "known_errors": "At three sites in r²SCAN with a whole hole, a 3×3×3 mesh in place of the four k-points changed the cross-section by 1% on average, and moved the edge and peaks by at most 0.1 eV, though a faint peak can come or go. No larger cell was tried, and no second code has repeated a spectrum.", "lab_check": "Six measured peaks of crystalline β-Ga₂O₃, In₂O₃ and Mg(OH)₂ were compared with our nearest ones. On the scale that we had fixed beforehand, from the highest peaks of ZnO and MgO, r²SCAN's with a whole hole were 1.0 eV off on average, or 30% of the peaks' spacing, which misses our bar of 15%. That matched different peaks of MgO, so after seeing the spectra we set the scale here on ZnO alone. On it the miss is 0.5 eV (15%) with a whole hole in either functional, which is no fresh test. Half a hole does as well on the oxides, but gives no separate first peak in the hydroxide. The heights weren't checked, and we found no measured spectrum of a film like these or of a defect.", "series": "O K edges: added H atoms in amorphous In–Ga–Zn oxide (In:Ga:Zn = 2:2:1)", "cell": {"name": "cell 3, site 80", "atoms_with_no_defect": "In28 Ga28 Zn14 O98", "side_Å": 12.84, "film's_density_g/cm³": 5.88}, "charge": "+1", "hydrogen_is": "a hydroxyl", "atoms_within_4_Å_of_the_defect_or_described_below,_by_their_numbers_in_this_cell,_xyz_in_Å": "H 168: 0.00 0.00 0.00; O 121: -0.60 0.09 0.79; O 80: 0.97 0.19 -1.40; Ga 43: -2.33 0.58 0.19; In 4: 0.66 1.26 2.10; O 105: 0.37 2.63 0.12; Ga 52: -0.28 -0.42 -2.65; Ga 28: 1.57 1.98 -1.28; O 157: -1.50 -1.55 -1.86; O 97: 1.75 -0.52 2.22; O 152: -2.11 1.35 -1.44; O 110: 0.91 -2.90 -0.62; In 18: -1.24 -2.95 -0.35; In 0: 2.31 -1.65 -1.67; O 138: -3.04 -0.99 0.80; O 147: 2.98 1.66 0.09; Zn 61: -0.98 2.92 -1.47; O 136: -0.53 0.01 3.62; In 5: -2.06 -1.40 2.74; O 148: -1.27 -3.07 1.72; O 158: -2.97 1.96 1.28; O 119: 3.67 -1.05 -0.17; Ga 33: 3.44 -0.70 1.60; O 78: 0.93 -1.63 -3.41", "O": "atom 121", "is": "a hydroxyl's O", "neighbours_(and_how_many_O_each_metal_has)": "Ga at 1.89 Å (4 O), In at 2.17 Å (6 O); H at 0.994 Å", "from_the_defect_Å": 0.99, "in_the_perfect_film": "Ga at 1.88 Å (4 O), In at 2.08 Å (4 O), In at 2.15 Å (6 O), In at 2.40 Å (6 O)", "moved_from_there_Å": 0.41, "initial-state_shift_in_r²SCAN_eV": 0.26, "of_which_the_change_from_the_perfect_film_eV": 0.24, "absorption_in_the_perfect_film": {"cross-section_in_Mb_at_every_0.5_eV_from_528_eV": {"r²SCAN, whole hole": "0.00 0.00 0.00 0.00 0.00 0.01 0.03 0.10 0.25 0.54 0.87 0.87 0.66 0.58 0.62 0.64 0.66 0.67 0.73 0.89 1.08 1.18 0.97 0.67 0.51 0.50 0.55 0.52 0.46 0.42 0.37 0.33 0.32 0.33 0.31 0.29 0.30 0.31 0.31 0.32 0.34", "r²SCAN, half a hole": "0.00 0.00 0.00 0.00 0.01 0.02 0.07 0.14 0.30 0.60 0.88 0.81 0.63 0.60 0.61 0.61 0.63 0.68 0.80 0.95 1.26 1.45 1.22 0.88 0.71 0.72 0.72 0.66 0.61 0.54 0.45 0.42 0.43 0.40 0.35 0.35 0.36 0.36 0.37 0.39 0.40", "LAK, whole hole": "0.00 0.00 0.00 0.00 0.00 0.01 0.04 0.11 0.26 0.55 0.84 0.82 0.62 0.56 0.61 0.66 0.68 0.65 0.69 0.85 1.02 1.12 0.93 0.64 0.51 0.50 0.53 0.49 0.43 0.40 0.36 0.33 0.33 0.34 0.31 0.29 0.29 0.30 0.30 0.32 0.33"}, "peaks_in_eV_(and_Mb)": {"r²SCAN, whole hole": "533.2 (0.92), 538.4 (1.19), 541.1 (0.55)", "r²SCAN, half a hole": "533.1 (0.90), 538.4 (1.45)", "LAK, whole hole": "533.2 (0.88), 538.4 (1.13), 541.0 (0.53)"}, "edge_eV": {"r²SCAN, whole hole": 532.01, "r²SCAN, half a hole": 531.89, "LAK, whole hole": 531.98}, "mean_energy_eV": {"r²SCAN, whole hole": 538.64, "r²SCAN, half a hole": 538.92, "LAK, whole hole": 538.62}}, "absorption_with_the_defect": {"cross-section_in_Mb_at_every_0.5_eV_from_528_eV": {"r²SCAN, whole hole": "0.00 0.00 0.00 0.00 0.00 0.00 0.00 0.00 0.02 0.06 0.14 0.28 0.42 0.49 0.47 0.53 0.71 0.92 0.97 0.95 1.14 1.34 1.45 1.48 1.22 0.86 0.64 0.54 0.51 0.50 0.47 0.39 0.32 0.30 0.31 0.34 0.35 0.35 0.35 0.35 0.35", "r²SCAN, half a hole": "0.00 0.00 0.00 0.00 0.00 0.00 0.00 0.02 0.05 0.10 0.18 0.30 0.40 0.39 0.36 0.42 0.51 0.62 0.66 0.72 0.82 0.89 1.11 1.39 1.55 1.52 1.38 1.11 0.89 0.81 0.70 0.56 0.46 0.42 0.42 0.41 0.42 0.43 0.42 0.40 0.40", "LAK, whole hole": "0.00 0.00 0.00 0.00 0.00 0.00 0.00 0.00 0.01 0.05 0.13 0.25 0.39 0.48 0.48 0.53 0.74 0.97 0.99 0.92 1.07 1.31 1.39 1.42 1.20 0.85 0.64 0.53 0.49 0.48 0.47 0.42 0.34 0.30 0.31 0.34 0.35 0.35 0.35 0.34 0.35"}, "peaks_in_eV_(and_Mb)": {"r²SCAN, whole hole": "539.3 (1.50)", "r²SCAN, half a hole": "534.1 (0.41), 540.1 (1.56)", "LAK, whole hole": "536.8 (1.01), 539.4 (1.42)"}, "edge_eV": {"r²SCAN, whole hole": 533.41, "r²SCAN, half a hole": 533.31, "LAK, whole hole": 533.52}, "mean_energy_eV": {"r²SCAN, whole hole": 539.63, "r²SCAN, half a hole": 540.34, "LAK, whole hole": 539.65}}, "change_from_the_perfect_film_eV": {"edge": {"r²SCAN, whole hole": 1.4, "r²SCAN, half a hole": 1.42, "LAK, whole hole": 1.54}, "mean energy": {"r²SCAN, whole hole": 1.0, "r²SCAN, half a hole": 1.42, "LAK, whole hole": 1.02}}, "run_times": ["r²SCAN ground state, with core levels and field gradients, in VASP, 2 runs (168 to 169 atoms): 620 to 775 s each on 16 vCPUs (AMD EPYC).", "r²SCAN single point with a core hole, and its absorption at that density, in VASP, 2 runs (168 to 169 atoms): 2,713 to 4,625 s each on 16 vCPUs (AMD EPYC, Intel Xeon).", "r²SCAN single point with half a core hole, and its absorption at that density, in VASP, 2 runs (168 to 169 atoms): 1,403 to 2,053 s each on 16 vCPUs (AMD EPYC, Intel Xeon).", "LAK single point with a core hole, and its absorption at that density, in VASP, 2 runs (168 to 169 atoms): 1,486 to 1,895 s each on 16 vCPUs (Intel Xeon).", "LAK ground state, with core levels and field gradients, in VASP, 2 runs (168 to 169 atoms): 565 to 1,104 s each on 16 vCPUs (AMD EPYC, Intel Xeon)."]}